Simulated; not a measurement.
{"formula": "Cu2Au6Al", "space_group": "P4_2/mnm", "property": "Bader charges", "method": {"name": "r²SCAN, with Bader's analysis of the density", "program": "our DFT code", "known_error": "In our tests on over 100 crystals, our DFT code's and VASP's mean charges of an element differed by 0.01 e in the median, and by about 0.3 e at most, in perchlorates, where our DFT code's match a calculation with all the electrons."}, "notes": ["Sites are numbered by element in the order of the structure's list, and are given only where an element's atoms differ by 0.05 e or more.", "A Bader charge is not an oxidation state: in a salt it's usually smaller, and in an alloy it also counts how the atoms share the space.", "Our own script averages the atoms' charges, and gives any maximum of the density on a bond between two like atoms of a non-metal or metalloid to those atoms.", "Electrons between the atoms, as in an electride, count as an atom's unless the density has a maximum there.", "The values leave out spin–orbit coupling."], "structure": {"cell": {"a": 8.229, "c": 4.208}, "sites": [["Cu", "4f", 0.3074, 0.3074, 0], ["Au", "4g", 0.3672, 0.6328, 0], ["Au", "8i", 0.0201, 0.6786, 0], ["Al", "2a", 0, 0, 0]], "relaxed_in": "r²SCAN", "starting_structure": "a calculated one from the Alexandria database"}, "values": {"mean_charges_e": {"Cu": 0.4, "Au": -0.48, "Al": 2.08}, "charges_of_unlike_sites_e": {"Au1": -0.63, "Au2": -0.4}, "mean_basin_volumes_Å3": {"Cu": 11.1, "Au": 19.1, "Al": 5.5}}, "ground_state": {"method": "r²SCAN", "program": "our DFT code", "energy_above_hull_meV_per_atom": 0, "magnetic_order": "none"}, "run_times": {"this_property": ["Our DFT code, r²SCAN single point with Bader charges (18 atoms, 300 k-points): 2.1 min on 4 vCPUs (Intel Xeon)."]}}